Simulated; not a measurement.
{"fragment": "ScI3", "formula": "ScI3", "covered_by": "C2H5*, 6 in the cell, or 5.2 a nm²", "face": "Al₃Sc(111)", "about": "Part of a network of reactions for the thermal atomic layer deposition of Al3Sc on itself. The slab was cut from the crystal at rev-vdW-DF2's lattice (a = 4.094 Å), and is 7.3 Å thick, with its lowest 50% of atoms held and Al and Sc outermost. In rev-vdW-DF2 it had the lowest surface energy of 9 endings of 5 low-index faces that aren't polar, each in its smallest cell, at chemical potentials midway between those of the film's equilibria with its two neighbouring solids. In rev-vdW-DF2's tests of this slab with Cl, CO and an adatom, a finer k-mesh than the energies' moved an energy of adsorption by up to 0.03 eV (2.3%), a wider cell (where the site was the same) by 0.04 eV (2.8%), and more held layers by 0.11 eV (7.6%), where the percentages are of those energies' mean size.", "method": "Plane-wave PAW DFT in our DFT code. rev-vdW-DF2 made the structures and vibrations, from starts that learned potentials proposed, and r²SCAN+rVV10, optB88-vdW and RPBE are single points on those structures. optB88-vdW is close kin to rev-vdW-DF2, so their agreement shows little. RPBE has no dispersion, so it binds large fragments too weakly, to the slab and to each other. A star marks what is adsorbed. Energies are electronic, with no zero-point energy unless they say so. PET-MAD ran with D3 dispersion. The slab is Al48Sc16, with its lowest 32 atoms held, in a cell of 1.16 nm² by 27.5 Å, with a dipole correction. Its k-mesh is 2×2 shifted for structures and 3×3 shifted for energies, which are extrapolated from a Gaussian smearing of 0.2 eV. Each energy had a search for lower electronic states. rev-vdW-DF2's also tested for a magnet, and the other methods have spin only where it found one. In a bond or a structure the slab's atoms are marked (s) and the layer's (l), and z is from the slab's highest atom under the layer alone. Atoms count as bonded within 1.22 times the sum of their covalent radii plus 0.1 Å, and hollows of different stacking aren't told apart. Wavenumbers are with the slab held still, so by the reduced mass the stretch of a bond to one of its atoms is too low, by up to about half where that atom is much the lighter. The layer is held still too, so the stretch of a heavy atom's bond to one of its light atoms can be several times too low. The layer's copies are spectators, and whatever the equation names is added to them. Every structure has that same count, which stay whole on the slab but are arranged anew, and its energy is taken against the layer alone, as its own search arranged it, which needn't be the lowest way. What is added can squeeze the spectators into the rest of a small cell, which can cost more than on a wide face at this coverage. Only a metal atom that is added, bare or in a complex, may bond to spectators, and not if one of its ligands is their like. Any other bond to one counts as another species, and so as another step. Whether such a layer would form, or last at a process's temperature, isn't tested here.", "the_layer_alone_in_rev-vdW-DF2": {"copies_by_their_bonds": {"C to 1 Al and 1 Sc; H to 1 Sc": 3, "C to 1 Al and 1 Sc; C to 1 Sc; H to 1 Sc": 2, "C to 1 Al and 1 Sc": 1}}, "known_errors": ["Against 9 binding energies of H, O and small molecules on Ru, Rh and Ir, derived from measurements, the mean absolute error was 0.33 eV (29% of the mean size) in rev-vdW-DF2, 0.49 (43%) in r²SCAN+rVV10, 0.33 (29%) in optB88-vdW and 0.29 (25%) in RPBE. In rev-vdW-DF2, all of them were too strong. RPBE's error is mostly that of NH₃ and two alkanes, which it binds too weakly or not at all. In rev-vdW-DF2, 7 differences between them of over 0.2 eV (0.61 on average) were 25% off, and 100% had the right sign. So rev-vdW-DF2 missed our pass mark (0.2 eV and 25%, with differences under 50% off and 85% right in sign). Trends between faces are barely tested. No measured case had a halogen, a precursor or a large ligand, or was on Mo or a compound.", "In all 26 whole reactions that were checked against tabulated enthalpies (of metal halides, carbonyls and RuO₄), all four methods put the way from the gaseous precursor to the film too far uphill, by a mean 1.6 to 1.9 eV a molecule (47% to 57% of the mean size). Their spread doesn't show this error, and how it's shared among the steps is unknown.", "That check is of clean faces. Among spectators only two values were checked, water's binding among O on Ru and CO's barrier to burning among O on Rh (with 0.44 of a layer, against the measured 0.5), and the mean absolute error was 0.18 eV (20% of the mean size) in rev-vdW-DF2, 0.33 (37%) in r²SCAN+rVV10, 0.18 (21%) in optB88-vdW and 0.27 (30%) in RPBE. These are too few for a pass.", "A lower arrangement may exist. A fragment that is no step's reactant has seldom had such a start.", "Of 161 random states and tops on covered faces, a search twice as long from another seed found one lower by over 0.1 eV for 29 (18%), by 1.12 eV at most, and only a higher one for 25. It found one for 1 of the 2 that had none.", "In 14 random cases with no spin in the narrower cells, VASP's r²SCAN+rVV10 gave the saddles' heights over their two ends within 0.008 eV of this program's on average (1.0% of their mean size), and 0.04 eV at worst."], "search": "The learned potential PET-MAD relaxed 56 starts, and then 32 changes to the lowest. The starts brought the free molecule down onto the layer or into a hole in it, or took its poses from the clean face, so a lower form may lie behind a barrier. Another learned potential relaxed the lowest again. DFT relaxed 5 of the proposed structures.", "reaction": "ScI3(g) → ScI3*", "its_energy_eV": {"covered": {"rev-vdW-DF2": -1.39, "r²SCAN+rVV10": -1.48, "optB88-vdW": -1.59, "RPBE": -0.23, "range": "1.36 eV, 116% of their mean size (0.20 eV without RPBE)", "signs": "agree"}, "clean": {"rev-vdW-DF2": -3.6, "r²SCAN+rVV10": -3.71, "optB88-vdW": -3.65, "RPBE": -2.21}}, "rise_from_the_clean_face_eV": {"rev-vdW-DF2": 2.2, "r²SCAN+rVV10": 2.24, "optB88-vdW": 2.06, "RPBE": 1.98, "range": "0.26 eV, 12% of their mean size (0.18 eV without RPBE)", "signs": "agree"}, "entrance": "PET-MAD pressed the molecule through the layer onto the slab and lifted it off in several ways, and DFT relaxed only the highest point of the lowest one or two, with the height of its centre held and springs that keep its bonds from stretching far, which can raise it. A point whose layer then moved by over 0.8 Å is passed over, so the easiest way in may be lower. It lay 5.3 Å from the slab, and at 0.04 eV against the free molecule in rev-vdW-DF2. So no clear barrier over the gas was seen, but the potential may hide one further in. The layer moved by up to 0.7 Å in that relaxation, so a point further in may lie higher.", "in_rev-vdW-DF2": {"bonded": "it lies clear of the slab; Sc to a spectator's C (×2); Sc to a spectator's H", "bonded_on_the_clean_face": "Sc to 3 Al; I to 1 Sc (×3)", "bonds_to_the_slab_Å": "none, and the nearest contact is 4.58 Å", "own_bonds_Å": {"Sc1–I2": 2.72, "Sc1–I3": 2.69, "Sc1–I4": 2.7}, "bader_charge_e": -0.07, "bader_charges_e": {"Sc1": 1.67, "I2": -0.59, "I3": -0.57, "I4": -0.57}, "work_function_eV": {"the_layer_alone": 3.27, "with_it": 4.9}, "wavenumbers_cm-1": "17 18 31 34 39 43 55 66 117 218 285 286", "to_the_nearest_spectators_Å": ["Sc1–C(l) 2.42", "Sc1–C(l) 2.59", "Sc1–H(l) 2.13", "I3–H(l) 3.12", "I3–H(l) 3.14"], "structure_Å": "Sc1 0.00 0.00 4.79; I2 2.22 -1.56 4.91; I3 0.56 2.59 5.24; I4 -2.20 -0.65 6.21; C(l) -0.51 0.01 2.43; C(l) -0.82 -1.43 2.79; H(l) -0.76 -1.76 3.87; H(l) 1.85 3.96 2.74; H(l) -0.76 4.74 3.37"}, "notes": ["ScI3* is bound differently on the clean face (Sc to 3 Al; I to 1 Sc (×3)), so the two faces' values are of unlike states."], "run_times": ["a search for a fragment's layers with the learned potential PET-MAD (162 atoms): 6,647 s on 16 vCPUs (AMD EPYC).", "anneals by molecular dynamics, and relaxations with a learned potential, and not DFT (106 atoms): 61 s on one shared H100.", "relaxations with a learned potential, and not DFT, 2 runs (106 to 110 atoms): 2 to 3 s each on one shared H100.", "rev-vdW-DF2 relaxation of a slab in our DFT code, 10 runs (106 to 110 atoms): 109 to 610 s each on 16 vCPUs (AMD EPYC, Intel Xeon).", "rev-vdW-DF2 single point on a slab in our DFT code, with a search for lower electronic states, 6 runs (106 to 110 atoms): 26 to 421 s each on 16 vCPUs (AMD EPYC, Intel Xeon).", "a search for a fragment's poses with the learned potential PET-MAD (68 atoms): 757 s on 16 vCPUs (AMD EPYC).", "a search for a fragment's poses among spectators with the learned potential PET-MAD (110 atoms): 846 s on 16 vCPUs (AMD EPYC).", "r²SCAN+rVV10 single point on a slab in our DFT code, with a search for lower electronic states, 3 runs (106 to 110 atoms): 101 to 164 s each on 16 vCPUs (AMD EPYC, Intel Xeon).", "optB88-vdW single point on a slab in our DFT code, with a search for lower electronic states, 3 runs (106 to 110 atoms): 40 to 75 s each on 16 vCPUs (AMD EPYC, Intel Xeon).", "RPBE single point on a slab in our DFT code, with a search for lower electronic states, 3 runs (106 to 110 atoms): 28 to 105 s each on 16 vCPUs (AMD EPYC, Intel Xeon).", "rev-vdW-DF2 force constants of an adsorbate by finite differences in our DFT code (110 atoms): 235 s on 16 vCPUs (AMD EPYC).", "rev-vdW-DF2 relaxation with a molecule's height held in our DFT code, with the learned potential PET-MAD choosing the steps, 2 runs (110 atoms): 366 to 579 s each on 16 vCPUs (Intel Xeon).", "rev-vdW-DF2 single point on a slab in our DFT code, with a search for lower electronic states (110 atoms): 147 s on 32 vCPUs (Intel Xeon).", "r²SCAN+rVV10 single point on a slab in our DFT code, with a search for lower electronic states (110 atoms): 176 s on 32 vCPUs (AMD EPYC).", "optB88-vdW single point on a slab in our DFT code, with a search for lower electronic states (110 atoms): 103 s on 32 vCPUs (AMD EPYC).", "RPBE single point on a slab in our DFT code, with a search for lower electronic states (110 atoms): 221 s on 32 vCPUs (Intel Xeon)."]}